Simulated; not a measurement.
{"formula": "Li2CuP2O7", "space_group": "C2/c", "property": "lattice thermal conductivity", "of": {"temperature_K": 300}, "method": {"name": "the phonons' Boltzmann equation with three-phonon, four-phonon and isotope scattering but none by spins, and wave-like tunnelling between branches, on forces from r²SCAN", "program": "The DFT code, and phono3py 4.13, with our own scripts for the force constants, the four-phonon rates and the isotopes' scattering", "known_error": "In our test of r²SCAN near 300 K on 44 crystals that are bonded in three dimensions, it lay typically 13% above single crystals' measured values and 50% above polycrystals', and one in ten was off by a factor of 2. None of those was a metal or a magnet, or held hydrogen. Our first tests had four-phonon rates from the quartic constants alone. With this record's method, on r²SCAN's or r²SCAN+rVV10's forces from the DFT code, 68 crystals' conductivities near 300 K lay a median of 12% above their measured values, and missed them by a factor of 1.3 on average. Most of those have no molecular ion."}, "notes": ["The crystal is taken as perfectly ordered, and any mixing of its elements on one kind of site, as in a solid solution, would usually lower the conductivity, and greatly if their masses differ widely.", "The conductivity is a mean over directions, for the perfect lattice as it is at 0 K, whether or not that survives to this temperature.", "The force constants were fitted to the forces in 70 randomly displaced supercells, with Born charges found by perturbation theory with PBEsol+U, on the crystal as relaxed in that, with a U of 7 eV on Cu.", "The forces are those of the antiferromagnetic state that was calculated, at 0 K. Heat that the spins carry is left out, and so is their scattering of phonons. That scattering would lower the lattice's part, above all where the spins are disordered. In our test at 300 K, MnF₂, MnO and MnTe, and NiO and Fe₂O₃ with a U, came out at 0.7 to 1.4 times their measured conductivities, but Cr₂O₃ at 3.4 times.", "The strongest bonds set the cubic forces' share, which says little of a loosely held atom.", "The carriers' medians are weighted by the heat that each mode carries, and that of the free path needn't be the product of the other two. These medians follow whichever modes still carry the heat, so more scattering can raise them.", "Branches are counted from the lowest at each wavevector.", "The phonons' mesh has 270 wavevectors, and a listed mode's share of the heat is that of all its equivalent wavevectors together. The modes nearest Γ also stand for the longer waves that the mesh misses, so their shares, and those of the lowest frequencies, depend on the mesh.", "Tunnelling between branches is in the conductivity, and is left out of the shares of the heat and of the medians.", "An element's sites are numbered in the order in which the structure lists them.", "The heat capacity and the diffusivity too are the vibrations' alone.", "Wavevectors q are in the reciprocal axes of the conventional cell.", "The remaining notes are on the crystal's structure and ground state.", "r²SCAN can choose the wrong magnetic order, or give one to a crystal that really has none."], "caution": "The crystal's structure or ground state is in some doubt; see the notes after the results.", "structure": {"cell": {"a": 15.312, "b": 4.887, "c": 8.625, "beta": 114.77}, "sites": [["Li", "8f", 0.1886, 0.1418, 0.051], ["Cu", "4a", 0, 0, 0], ["P", "8f", 0.1013, 0.3662, 0.3139], ["O", "4e", 0, 0.5301, 0.25], ["O", "8f", 0.0988, 0.153, 0.4419], ["O", "8f", 0.1021, 0.2284, 0.1549], ["O", "8f", 0.1795, 0.4262, 0.8886]], "relaxed_in": "r²SCAN", "starting_structure": "a calculated one from the Materials Project"}, "values": {"conductivity_W_per_m_K": 4.2, "conductivity_by_axis_W_per_m_K": {"a": 4.3, "b": 4.1, "c": 3.8}, "principal_conductivities_W_per_m_K": [3.8, 4.1, 4.8], "isotopically_pure_conductivity_W_per_m_K": 4.2, "conductivity_in_100_nm_grains_W_per_m_K": 3.0, "conductivity_by_axis_within_one_100_nm_grain_W_per_m_K": {"a": 3.2, "b": 2.9, "c": 2.9}, "frequency_below_which_heat_is_carried_in_100_nm_grains_cm-1": {"50%": 65, "90%": 287}, "percent_of_heat_by_the_lowest_three_branches_in_100_nm_grains": 54, "lattice_thermal_diffusivity_mm2_per_s": 1.9, "isochoric_heat_capacity_MJ_per_m3_K": 2.19, "heat_carriers": {"median_free_path_nm": 33, "median_speed_km_per_s": 2.6, "median_lifetime_ps": 12, "percent_of_heat_capacity_that_carries_half_the_heat": 0.89}, "frequency_below_which_heat_is_carried_cm-1": {"50%": 51, "90%": 207}, "percent_of_heat_by_frequency_cm-1": {"0 to 50": 45, "50 to 100": 35, "100 to 150": 7, "150 to 200": 3, "200 to 250": 2, "250 to 300": 2, "300 to 350": 2, "over 350": 5}, "percent_of_heat_by_branch": {"1": 29, "2": 22, "3": 14, "4": 8, "5": 6, "6": 2, "7 to 72": 18}, "modes_that_carry_the_most_heat": [{"branch": 3, "at": "q = (0, 1/9, 0)", "equivalent_wavevectors": 2, "frequency_cm-1": 36, "speed_km_per_s": 4.4, "lifetime_ps": 31, "percent_of_heat": 2.9}, {"branch": 1, "at": "q = (1/3, 1/9, 0)", "equivalent_wavevectors": 4, "frequency_cm-1": 25, "speed_km_per_s": 3.0, "lifetime_ps": 39, "percent_of_heat": 2.8}, {"branch": 1, "at": "q = (1/3, 1/9, −1/5)", "equivalent_wavevectors": 4, "frequency_cm-1": 32, "speed_km_per_s": 3.2, "lifetime_ps": 28, "percent_of_heat": 2.5}, {"branch": 3, "at": "q = (1/3, 0, −1/5)", "equivalent_wavevectors": 2, "frequency_cm-1": 50, "speed_km_per_s": 6.1, "lifetime_ps": 13, "percent_of_heat": 2.5}, {"branch": 2, "at": "q = (1/3, 1/9, 0)", "equivalent_wavevectors": 4, "frequency_cm-1": 39, "speed_km_per_s": 3.1, "lifetime_ps": 31, "percent_of_heat": 2.4}, {"branch": 3, "at": "q = (0, 0, 1/5)", "equivalent_wavevectors": 2, "frequency_cm-1": 41, "speed_km_per_s": 4.6, "lifetime_ps": 20, "percent_of_heat": 2.2}, {"branch": 3, "at": "q = (1/3, 1/9, −1/5)", "equivalent_wavevectors": 4, "frequency_cm-1": 58, "speed_km_per_s": 5.2, "lifetime_ps": 9.6, "percent_of_heat": 2.2}, {"branch": 1, "at": "q = (0, 1/9, 0)", "equivalent_wavevectors": 2, "frequency_cm-1": 20, "speed_km_per_s": 2.7, "lifetime_ps": 59, "percent_of_heat": 2.2}], "heat_capacity_weighted_anharmonic_linewidth_percent_of_frequency": 1.8, "cubic_forces_at_classical_thermal_displacements_percent_of_harmonic": 14, "four_phonon_percent_of_heat_carrying_phonons_scattering": 10, "tunnelling_percent_of_conductivity": 8}, "ground_state": {"method": "r²SCAN", "program": "dft", "energy_above_hull_meV_per_atom": 0, "magnetic_order": "antiferromagnetic"}, "notes_on_the_results": {"notes": ["The isotopes' scattering is by Tamura's formula, with each atom's density of modes from our own sum over 13,888 wavevectors, in place of phono3py's widths.", "The four-phonon rates are our own sum of the golden rule. Beside the quartic constants, their amplitude has the cubic ones in second order, which cancel much of the quartic term where stiff bonds swing.", "Resonances, which the three-phonon rates already count, are subtracted from the four-phonon ones, and a rate that then falls below zero is set to zero.", "The direction of the lowest principal value lies 17° from c.", "The conductivity along a may not be converged, since the mesh of phonons has no more wavevectors along a than the coarser one that checks it.", "The conductivity would be 11% higher without four-phonon scattering, and 1% lower in the relaxation-time approximation.", "Our own correction for the longest sound waves, which phono3py's mesh samples poorly, gives 15% of the conductivity.", "The grains' walls are taken to scatter every phonon. The conductivity in grains includes 0.35 W/(m K) of tunnelling, which was calculated again with the walls' scattering added to the modes' widths. The values by axis within one grain include tunnelling.", "Tunnelling isn't calculated again for the mean values without four-phonon scattering and with one isotope of each element, but is held at 0.34 W/(m K).", "By the fitted force constants, the lowest optical mode at Γ is 60 cm⁻¹, with 49% of its kinetic energy on Cu and 45% on O (16% on O4 and 15% on O2); and the lowest mode of the waves that double the cell, at the zone-boundary point q = (1, 0, 0), is 46 cm⁻¹, moving the atoms mostly along c, with 44% of its kinetic energy on Cu, 38% on O (17% on O2 and 14% on O3) and 16% on P. A mode can be low because its atoms are heavy, so these shares needn't show which atom is held most loosely.", "A separate calculation of its harmonic spectrum, by frozen waves, found no imaginary mode at its own wavevectors.", "The remaining notes are on the crystal's structure and ground state.", "Learned potentials relaxed some other structures of this formula and put them higher, and DFT didn't calculate them, so one may still be lower.", "Without a U, the gap in r²SCAN of a compound with moments on an open d shell can be several times too narrow."]}, "run_times": {"this_property": ["Drawing of randomly displaced supercells: 3 s on 4 vCPUs (Intel Xeon).", "r²SCAN single point, 74 runs (spin-polarised): from 11 s (72 atoms, 4 k-points) to 39 s (120 atoms, 6 k-points) on 16 vCPUs (AMD EPYC), summing to 27 min.", "PBEsol+U single point, 4 runs (24 atoms, spin-polarised): from 13 s (24 k-points, light settings) to 29 s (36 k-points) on 4 vCPUs (AMD EPYC), summing to 80 s.", "PBEsol+U single point (24 atoms, 160 k-points, spin-polarised): 26 s on 16 vCPUs (AMD EPYC).", "PBEsol+U search for the lowest filling of the orbitals, 2 runs (24 atoms, 9 k-points, spin-polarised, light settings): 11 to 14 s each on 4 vCPUs (AMD EPYC).", "PBEsol+U relaxation (24 atoms, 36 k-points, spin-polarised, 7 steps): 19 s on 16 vCPUs (AMD EPYC).", "PBEsol+U single point with band energies, 2 runs (24 atoms, 160 k-points, spin-polarised): 40 s (bands at 111 k-points) and 52 s (bands at 146 k-points) on 16 vCPUs (AMD EPYC).", "PBEsol+U DFPT permittivity and Born charges with their ground state (24 atoms, 60 k-points, further k-points of its own for the field's response, spin-polarised): 75 s on 16 vCPUs (AMD EPYC).", "phono3py and our own script, phonon Boltzmann transport with three-phonon scattering and randomly sampled four-phonon processes, after a fit of force constants to given forces (24 atoms, 270 three-phonon q-points): 15 min on 16 vCPUs (AMD EPYC).", "Together these used 12 vCPU-hours."]}}